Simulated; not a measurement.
{"material": "amorphous SiO₂/largely crystalline HfO₂ with an oxide layer of 50% Nb and 50% Tm, at 10.9×10¹⁴ cations/cm²", "family": "thinner and thicker dipole layers between amorphous silica and largely crystalline hafnia", "design": {"dopant": "Nb", "codopant": "Tm", "share": 50, "cations": 12}, "added_cations_1e14_per_cm2": {"Nb": 5.44, "Tm": 5.44}, "method": "Learned potentials made this structure. NEP89 quenched the two films, and PET-MAD relaxed them, and then, with every mass set to 25 u, melted the middle of the stack at 5000 K, held it at 3200 K for 4.5 ps, cooled it to 1400 K in 9 ps and then to 100 K, and relaxed it. r²SCAN in our DFT code at 500 eV (PAW, Γ point, dipole correction) then relaxed it for up to 12 steps, towards 0.12 eV/Å. Atoms tagged 0 stayed where the potentials put them, and those tagged 2 moved as one body. The undoped stacks' and crystalline oxides' values were calculated beforehand in our DFT code, with the same PAW files. A threshold shift is the vacuum step of a blank, which is the same stack with a layer of HfO₂, less this stack's. The learned potential is poor for open 4f shells, so it melted Lu in place of Tm, and only the DFT relaxation tells the two apart. There Tm is trivalent, with its 4f electrons held in the core, so their levels are left out of the gap. The blank's layer has as many cations as this one. What HSE06 adds to the blank is taken from a blank with eight. No cell was tested for whether bonds still join the silica to the hafnia.", "check_against_measurements": "At this dose the method failed its check. With La, Al and Y, mean shifts from the blank were 0.37 V off, where predicting no shift gives 0.29, though the three came out in the measured order. From the stack with no layer, which wasn't the check's zero, they were 0.20 V off. The measured values were interpolated or scaled from other doses, and the other elements and quantities are unchecked at this one. No measured shift was compared for Nb. No measured shift was compared for Tm.", "limits": "There is no silicon channel, gate metal or fixed charge, and the layer was put at the interface by hand. The potentials have no explicit long-range electrostatics. PET-MAD's energies favour large dipoles more than r²SCAN's do, so it probably exaggerates differences between layers. The slab's free faces can set its gap. The melt's height is fixed by an assumed volume for each oxide, which the added thickness mostly repeats.", "note": "This is one small glass. Its step scatters from glass to glass by 0.6 to 1.2 V, depending on the layer, so only the mean of many is a prediction. A state's shares are as our DFT code divides it among the atoms, and another division would give other shares.", "caution": "Some of these results are doubtful; see the notes after them.", "zero_of_the_shifts": "The blank only adds HfO₂ to HfO₂, which should shift nothing, yet its vacuum step lies 0.41 ± 0.05 V from that of the stack with no layer, for an unknown cause. So the zero of these shifts is unsure by about that much, and those from the blank were mostly more negative than the measured ones. This layer's mean shift is negative from the blank and positive from the stack with no layer, so the calculation doesn't show which way it moves a threshold.", "threshold_shift_of_all_cells_V": {"mean": -0.107, "standard_error": 0.078, "cells": 128, "mean_from_the_stack_with_no_layer": 0.303}, "r2SCAN": {"vacuum_step_hafnia_less_silica_eV": -1.516, "slab_gap_eV": 3.478, "highest_filled_state_shares": {"O": 0.95, "Si": 0.02, "Hf": 0.01, "Nb": 0.01, "Tm": 0.01}, "lowest_empty_state_shares": {"O": 0.32, "Si": 0.0, "Hf": 0.05, "Nb": 0.62, "Tm": 0.01}, "threshold_shift_V": -0.171, "largest_force_left_eV_per_angstrom": 0.078, "dopants": {"Nb": {"effective_coordination_number": 4.42, "oxygen_bond_angstrom": 1.896, "share_of_its_oxygens_on_Si": 0.19, "share_of_its_oxygens_on_Hf": 0.46}, "Tm": {"effective_coordination_number": 5.05, "oxygen_bond_angstrom": 2.186, "share_of_its_oxygens_on_Si": 0.33, "share_of_its_oxygens_on_Hf": 0.29}}, "Si_O_Si_bridges": 40, "oxygens_on_one_Si": 15, "O_O_bonds": 0}, "structure_from_the_learned_potentials": {"cell_angstrom": [10.5, 10.5, 31.0], "elements": "O O O O O Si O Si O O O O Si O Si O Si O Si O O O O Si O Si Si Si O Si O O O Si O Si Si O Si Si O O Si O O Si O Si O O O O O O O Si Si O O O O Si O O O O O O Si O O Si O Hf O O O O Hf Hf O O Hf O O Hf O O Hf O Hf O O O O O Hf O Hf O O O O O O O Hf O O O Hf Hf Hf O O Hf O Hf Hf O O O Hf Hf Hf O O O O O O Hf Hf Hf O O Hf O O O O O O Hf O O O Nb O Tm O Nb O Tm Tm O Nb O O O O O Tm O Nb O Nb O O Tm O Nb Tm O O O O O O O", "tags": "000101110101011001100000000101101110000000101101110011000101111110111101122221211211221121212222121122221221211221121212221111222112111211111212111111111111111111111111111111111111", "positions_angstrom": [[1.98, 3.914, 7.947], [7.871, 2.614, 8.065], [5.545, 5.747, 6.569], [3.614, 4.988, 10.374], [4.013, 0.08, 5.989], [0.737, 4.085, 12.718], [5.151, 2.848, 10.644], [7.642, 5.011, 11.138], [9.98, 6.447, 5.187], [10.395, 5.461, 12.45], [4.756, 4.007, 8.337], [4.362, 1.634, 12.952], [0.583, 4.335, 8.677], [7.284, 9.554, 9.869], [1.806, 8.182, 11.776], [0.914, 9.46, 8.927], [7.845, 2.907, 6.45], [0.251, 3.746, 14.218], [2.069, 10.425, 9.543], [8.814, 4.104, 5.929], [8.344, 1.584, 5.615], [6.611, 7.559, 8.246], [1.002, 4.284, 5.534], [5.262, 9.753, 6.605], [1.362, 9.98, 6.413], [8.335, 0.04, 6.137], [10.143, 5.045, 6.028], [0.634, 1.319, 12.008], [5.351, 8.254, 5.982], [5.201, 1.584, 11.618], [1.417, 1.384, 13.428], [2.798, 0.661, 8.241], [0.417, 7.681, 11.107], [4.401, 9.283, 11.211], [2.634, 0.88, 15.774], [9.176, 7.733, 5.826], [5.084, 4.227, 6.767], [10.095, 8.07, 7.122], [2.203, 3.553, 6.359], [0.196, 9.522, 7.478], [6.27, 3.27, 6.199], [4.989, 9.603, 8.192], [9.894, 6.314, 17.439], [9.394, 0.018, 7.392], [0.274, 2.894, 11.724], [4.99, 4.27, 9.903], [2.123, 1.965, 6.054], [3.35, 5.402, 11.908], [9.849, 0.354, 12.145], [6.267, 5.199, 10.278], [6.756, 10.362, 6.476], [8.835, 9.25, 5.208], [2.78, 6.915, 11.952], [4.635, 9.162, 12.785], [10.26, 2.956, 8.85], [2.582, 0.539, 6.641], [6.294, 7.138, 6.699], [5.176, 8.169, 10.37], [7.734, 7.048, 6.018], [10.496, 9.356, 17.756], [8.292, 3.655, 10.509], [10.257, 6.192, 10.99], [6.788, 1.234, 11.918], [2.306, 4.403, 12.634], [1.581, 0.916, 10.704], [10.331, 5.324, 7.63], [8.828, 1.147, 9.98], [0.672, 5.252, 10.015], [8.784, 2.605, 9.392], [7.68, 9.46, 19.748], [3.7, 4.014, 5.951], [6.074, 8.766, 9.153], [8.693, 7.375, 22.028], [1.718, 7.317, 24.285], [5.215, 0.634, 25.813], [10.467, 0.948, 23.986], [5.214, 3.441, 25.75], [1.694, 8.081, 22.21], [8.718, 2.067, 24.28], [8.569, 3.286, 18.203], [6.858, 7.05, 20.045], [1.715, 0.635, 25.808], [3.534, 3.643, 21.709], [5.154, 2.248, 22.229], [5.219, 8.694, 25.759], [5.219, 7.318, 24.289], [8.561, 9.988, 22.014], [9.34, 3.215, 16.428], [3.468, 9.983, 25.384], [9.727, 2.49, 19.85], [10.469, 9.985, 25.382], [2.034, 3.496, 16.91], [3.467, 0.949, 23.992], [8.718, 5.882, 25.81], [5.213, 5.881, 25.812], [6.972, 8.726, 23.807], [1.609, 9.403, 19.108], [10.467, 6.201, 23.99], [6.84, 3.249, 21.644], [5.208, 7.525, 22.159], [1.716, 5.881, 25.806], [3.467, 6.202, 23.99], [1.714, 3.442, 25.745], [6.967, 6.202, 23.997], [1.02, 6.513, 17.648], [3.461, 3.471, 23.795], [10.465, 4.73, 25.375], [0.134, 10.246, 20.436], [10.467, 8.722, 23.804], [5.539, 6.899, 17.833], [10.3, 8.747, 21.745], [3.463, 4.731, 25.376], [5.216, 2.067, 24.283], [6.849, 1.712, 20.252], [0.064, 7.522, 20.14], [6.969, 9.984, 25.388], [3.103, 10.256, 20.33], [1.716, 2.066, 24.277], [6.926, 8.619, 21.614], [1.721, 8.692, 25.754], [8.716, 3.443, 25.749], [10.462, 3.472, 23.792], [6.804, 8.333, 18.209], [3.576, 8.613, 21.562], [8.701, 0.679, 20.378], [5.377, 9.899, 21.344], [6.965, 3.476, 23.797], [6.968, 0.952, 23.999], [8.719, 8.694, 25.762], [2.778, 5.386, 21.604], [10.369, 5.098, 21.276], [6.966, 4.732, 25.381], [8.822, 6.274, 20.17], [4.954, 0.761, 19.905], [3.743, 2.42, 20.099], [8.722, 0.635, 25.81], [5.632, 5.35, 19.129], [1.652, 2.512, 22.122], [5.338, 4.511, 21.02], [8.819, 2.314, 22.093], [8.56, 1.077, 18.157], [3.476, 8.725, 23.803], [2.791, 9.178, 17.465], [8.719, 7.321, 24.29], [7.584, 9.206, 16.443], [1.564, 1.072, 18.442], [7.534, 4.968, 12.751], [9.142, 10.244, 16.94], [7.74, 9.267, 12.723], [3.164, 0.142, 13.803], [4.844, 9.985, 15.362], [5.674, 5.358, 14.327], [7.883, 4.545, 20.511], [2.784, 5.512, 16.879], [0.806, 2.14, 15.484], [9.637, 5.046, 18.532], [2.468, 2.626, 18.579], [4.206, 1.588, 17.941], [5.39, 9.892, 18.355], [6.754, 4.145, 15.145], [6.746, 4.074, 18.148], [4.118, 5.532, 15.323], [6.388, 8.962, 14.242], [9.495, 6.134, 15.917], [3.91, 10.5, 16.883], [3.655, 4.973, 18.682], [0.045, 3.285, 21.435], [1.472, 3.667, 19.837], [1.794, 9.168, 12.989], [8.797, 4.622, 14.703], [9.858, 0.555, 15.52], [8.091, 0.002, 11.373], [1.672, 5.974, 20.005], [6.498, 6.973, 14.592], [8.72, 7.242, 18.206], [2.795, 7.819, 19.845], [2.774, 9.144, 10.572], [4.66, 0.3, 10.705], [8.683, 6.223, 10.658], [4.76, 5.254, 12.646]]}, "structure_after_r2SCAN": {"cell_angstrom": [10.5, 10.5, 31.0], "elements": "O O O O O Si O Si O O O O Si O Si O Si O Si O O O O Si O Si Si Si O Si O O O Si O Si Si O Si Si O O Si O O Si O Si O O O O O O O Si Si O O O O Si O O O O O O Si O O Si O Hf O O O O Hf Hf O O Hf O O Hf O O Hf O Hf O O O O O Hf O Hf O O O O O O O Hf O O O Hf Hf Hf O O Hf O Hf Hf O O O Hf Hf Hf O O O O O O Hf Hf Hf O O Hf O O O O O O Hf O O O Nb O Tm O Nb O Tm Tm O Nb O O O O O Tm O Nb O Nb O O Tm O Nb Tm O O O O O O O", "tags": "000101110101011001100000000101101110000000101101110011000101111110111101122221211211221121212222121122221221211221121212221111222112111211111212111111111111111111111111111111111111", "positions_angstrom": [[1.98, 3.914, 7.947], [7.871, 2.614, 8.065], [5.545, 5.747, 6.569], [3.522, 4.952, 10.343], [4.013, 0.08, 5.989], [0.593, 4.034, 12.706], [5.06, 2.829, 10.652], [7.576, 5.002, 11.109], [9.98, 6.447, 5.187], [10.302, 5.436, 12.426], [4.756, 4.007, 8.337], [4.318, 1.593, 12.962], [0.583, 4.335, 8.677], [7.254, 9.536, 9.872], [1.726, 8.147, 11.749], [0.914, 9.46, 8.927], [7.845, 2.907, 6.45], [0.084, 3.692, 14.199], [2.058, 10.425, 9.541], [8.814, 4.104, 5.929], [8.344, 1.584, 5.615], [6.611, 7.559, 8.246], [1.002, 4.284, 5.534], [5.262, 9.753, 6.605], [1.362, 9.98, 6.413], [8.335, 0.04, 6.137], [10.143, 5.045, 6.028], [0.537, 1.277, 11.973], [5.351, 8.254, 5.982], [5.157, 1.563, 11.623], [1.286, 1.355, 13.407], [2.798, 0.661, 8.241], [0.337, 7.667, 11.072], [4.342, 9.254, 11.196], [2.364, 0.77, 15.738], [9.176, 7.733, 5.826], [5.084, 4.227, 6.767], [10.095, 8.07, 7.122], [2.203, 3.553, 6.359], [0.196, 9.522, 7.478], [6.27, 3.27, 6.199], [4.989, 9.603, 8.192], [9.49, 6.163, 17.432], [9.394, 0.018, 7.392], [0.127, 2.841, 11.709], [4.921, 4.251, 9.909], [2.123, 1.965, 6.054], [3.214, 5.335, 11.875], [9.801, 0.25, 12.12], [6.184, 5.193, 10.283], [6.756, 10.362, 6.476], [8.835, 9.25, 5.208], [2.671, 6.86, 11.938], [4.502, 9.115, 12.771], [10.26, 2.956, 8.85], [2.582, 0.539, 6.641], [6.294, 7.138, 6.699], [5.13, 8.151, 10.355], [7.734, 7.048, 6.018], [10.068, 9.157, 17.693], [8.251, 3.668, 10.474], [10.181, 6.175, 10.97], [6.751, 1.261, 11.897], [2.166, 4.328, 12.584], [1.549, 0.901, 10.709], [10.331, 5.324, 7.63], [8.798, 1.152, 10.015], [0.633, 5.245, 10.02], [8.778, 2.6, 9.394], [7.218, 9.284, 19.697], [3.7, 4.014, 5.951], [6.048, 8.75, 9.153], [8.201, 7.211, 21.984], [1.22, 7.155, 24.233], [4.717, 0.472, 25.76], [9.969, 0.786, 23.934], [4.716, 3.28, 25.698], [1.204, 7.908, 22.153], [8.22, 1.905, 24.228], [8.193, 3.116, 18.094], [6.38, 6.894, 19.985], [1.217, 0.473, 25.756], [3.044, 3.475, 21.654], [4.668, 2.07, 22.178], [4.721, 8.533, 25.706], [4.721, 7.156, 24.237], [8.081, 9.83, 21.958], [9.043, 3.06, 16.362], [2.97, 9.821, 25.332], [9.245, 2.338, 19.801], [9.971, 9.823, 25.33], [1.681, 3.393, 16.863], [2.969, 0.787, 23.94], [8.22, 5.72, 25.758], [4.715, 5.719, 25.76], [6.474, 8.564, 23.755], [1.174, 9.235, 19.035], [9.969, 6.039, 23.938], [6.356, 3.066, 21.59], [4.723, 7.353, 22.105], [1.218, 5.719, 25.754], [2.969, 6.04, 23.938], [1.216, 3.28, 25.693], [6.469, 6.04, 23.945], [0.613, 6.348, 17.681], [2.963, 3.309, 23.743], [9.967, 4.569, 25.322], [-0.337, 10.068, 20.362], [9.969, 8.56, 23.752], [5.092, 6.723, 17.777], [9.819, 8.58, 21.681], [2.966, 4.569, 25.324], [4.718, 1.905, 24.231], [6.377, 1.532, 20.205], [-0.437, 7.342, 20.107], [6.471, 9.822, 25.336], [2.634, 10.082, 20.277], [1.218, 1.904, 24.224], [6.442, 8.459, 21.559], [1.223, 8.531, 25.702], [8.218, 3.281, 25.697], [9.964, 3.31, 23.74], [6.375, 8.152, 18.143], [3.096, 8.44, 21.51], [8.234, 0.502, 20.314], [4.896, 9.724, 21.312], [6.468, 3.314, 23.745], [6.47, 0.79, 23.946], [8.221, 8.532, 25.71], [2.306, 5.22, 21.558], [9.879, 4.919, 21.243], [6.468, 4.57, 25.329], [8.335, 6.107, 20.136], [4.489, 0.599, 19.879], [3.256, 2.223, 20.071], [8.224, 0.474, 25.757], [5.231, 5.161, 19.086], [1.16, 2.326, 22.077], [4.854, 4.305, 20.951], [8.335, 2.145, 22.046], [8.149, 0.916, 18.08], [2.978, 8.563, 23.75], [2.368, 9.022, 17.402], [8.221, 7.159, 24.238], [7.214, 9.065, 16.395], [1.102, 0.95, 18.323], [7.451, 4.925, 12.711], [8.774, 10.112, 16.858], [7.572, 9.291, 12.75], [3.039, 0.118, 13.768], [4.552, 9.817, 15.368], [5.404, 5.216, 14.364], [7.367, 4.408, 20.483], [2.453, 5.427, 16.858], [0.534, 2.012, 15.446], [9.213, 4.888, 18.512], [2.047, 2.481, 18.522], [3.789, 1.413, 17.937], [4.962, 9.712, 18.329], [6.515, 3.963, 15.063], [6.372, 3.93, 18.074], [3.838, 5.272, 15.334], [6.187, 8.852, 14.254], [9.15, 6.003, 15.897], [3.56, 10.312, 16.865], [3.258, 4.761, 18.652], [-0.441, 3.113, 21.397], [1.018, 3.491, 19.794], [1.687, 9.127, 12.962], [8.555, 4.492, 14.619], [9.535, 0.427, 15.462], [8.023, -0.026, 11.382], [1.165, 5.793, 19.964], [6.21, 6.843, 14.631], [8.266, 7.061, 18.164], [2.315, 7.646, 19.796], [2.725, 9.119, 10.571], [4.611, 0.274, 10.713], [8.61, 6.222, 10.633], [4.61, 5.167, 12.636]]}, "notes_on_the_results": {"known_limit": "Where our DFT code holds a lanthanide's 4f shell in the core, it uses pslibrary's PAW files with an added f projector. That projector was set by agreement with VASP, so a repeat in VASP isn't wholly independent. "}, "run_times": ["melt and quench of 2 cells with the learned potential PET-MAD, 64 runs (180 atoms): 2,581 to 5,042 s each on 4 vCPUs (AMD EPYC, Intel Xeon).", "r²SCAN relaxation in our DFT code, 128 runs (180 atoms): 157 to 736 s each on 16 vCPUs (AMD EPYC, Intel Xeon).", "HSE06 single point in our DFT code, 4 runs (180 atoms): 952 to 1,019 s each on 16 vCPUs (AMD EPYC)."]}